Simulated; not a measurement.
{"formula": "KHgCl3", "space_group": "C2/m", "property": "relaxed structure and formation energy", "method": {"name": "r²SCAN+rVV10", "program": "dft"}, "notes": ["A learned potential took the relaxation's first steps, and DFT finished it. No distortion of lower symmetry was looked for, except any that an order of spins or orbitals brings, so the crystal may be unstable against one.", "The values with spin–orbit coupling rest on a further run, with no atom moved. All the others leave it out.", "The hull is built from a list of measured and predicted phases of these elements, in the same method. Most of those were relaxed by a learned potential and then loosely by DFT, which in a few left the potential's cell as it was.", "A label such as Cl1 counts that element's sites, in the structure's order.", "The formation energy is relative to bcc K, solid Hg and Cl₂ molecules.", "The gap of a halide in r²SCAN+rVV10 is typically 25 to 35% too narrow, by our tests."], "values": {"formation_energy_eV_per_atom": -1.421, "energy_above_hull_meV_per_atom": 37, "cohesive_energy_eV_per_atom": 2.54, "band_gap_eV": 3.06, "gap_is_direct": true, "least_direct_gap_eV": 3.06, "density_g_per_cm3": 4.07, "volume_Å3_per_atom": 28.22, "magnetic_order": "none", "formation_energy_with_spin_orbit_eV_per_atom": -1.418, "band_gap_with_spin_orbit_eV": 3.04, "least_direct_gap_with_spin_orbit_eV": 3.04, "dimensions_of_bonding": 3, "is_polar": false, "nearest_neighbours_Å": {"Hg–Cl": 2.43, "K–Cl": 3.07}, "neighbours": {"K": "8 Cl at 3.07 to 3.45 Å", "Hg": "4 Cl (2 at 2.43 and 2 at 2.65 Å) [HgCl₄, with angles of 83, 96, 118 and 134°]", "Cl1": "2 Hg at 2.65 Å (97° apart) and 2 K at 3.07 and 3.10 Å", "Cl2": "1 Hg at 2.43 Å and 3 K (1 at 3.16, 1 at 3.18 and 1 at 3.45 Å)"}, "shortest_distances_of_other_pairs_Å": {"Hg–Hg": 3.98}, "lowest_mixture_of_other_formulas": [{"formula": "K2HgCl4", "space_group": "Pbam", "share_of_atoms": 0.622, "formation_energy_eV_per_atom": -1.692, "structure_is_from": "the Materials Project"}, {"formula": "KHg5Cl11", "space_group": "C2/m", "share_of_atoms": 0.378, "formation_energy_eV_per_atom": -1.026, "structure_is_from": "the Materials Project"}], "energy_above_that_mixture_meV_per_atom": 20}, "measured": ["Measured on KHgCl3 (phase not stated): formation enthalpy -671.1 kJ/mol.", "Measured on KHgCl3 (phase not stated): formation enthalpy -671.1 kJ/mol, or -1.391 eV/atom."], "structure": {"cell": {"a": 13.366, "b": 9.768, "c": 4.328, "beta": 92.7}, "sites": [["K", "4i", 0.2293, 0, 0.2248], ["Hg", "4g", 0, 0.2961, 0], ["Cl", "4i", 0.394, 0, 0.7447], ["Cl", "8j", 0.1352, 0.1996, 0.7135]], "relaxed_in": "r²SCAN+rVV10", "before_relaxation": {"source": "a calculated one from the Alexandria database", "space_group": "C2/m", "cell": {"a": 13.789, "b": 9.86, "c": 4.657, "beta": 91.2}, "sites": [["K", "4i", 0.2342, 0, 0.2401], ["Hg", "4g", 0, 0.2983, 0], ["Cl", "4i", 0.3959, 0, 0.7556], ["Cl", "8j", 0.1358, 0.1971, 0.7433]]}}, "notes_on_the_results": {"notes": ["Through its 4 Cl, Hg shares an edge with 1 Hg. That count leaves out K.", "The crystal lies 37 meV per atom above another structure of this formula, one built by analogy with a form of KCdCl₃, in space group Pnma. That structure has a formation energy of −1.458 eV per atom and 26.1 Å³ per atom, and is listed with 20 atoms in its primitive cell. On its own mesh of k-points, that structure's gap is 2.8 eV in r²SCAN+rVV10.", "No moments survive from a start with parallel spins.", "The band gap is direct, at Γ."], "on_the_method": {"known_error": "On compounds with a large volume per atom in our tests, it missed measured formation enthalpies by 0.06 eV per atom and volumes by 1.7% on average. Its competing phases and elements may have used any of our builds. Put on one zero, their energies agreed within 0.13 meV per atom in nine of ten, but about one magnetic run in fifty ended in another state."}}, "run_times": {"relaxation_and_ground_state": ["The learned potential PET-MAD, first guess at the structure, which DFT may not use (10 atoms): 9 s on 4 vCPUs (Intel Xeon).", "r²SCAN+rVV10 single point, 2 runs (10 atoms): 10 s (24 k-points) and 22 s (36 k-points, spin-polarised) on 4 vCPUs (Intel Xeon).", "r²SCAN+rVV10 single point (10 atoms, 144 k-points): 12 s on 16 vCPUs (Intel Xeon).", "r²SCAN+rVV10 relaxation (10 atoms, 36 k-points, 7 steps): 11 s on 16 vCPUs (Intel Xeon).", "r²SCAN+rVV10 single point with band energies (10 atoms, 36 k-points, bands at 85 k-points): 10 s on 16 vCPUs (Intel Xeon).", "r²SCAN+rVV10 single point with band energies (10 atoms, 36 k-points, bands at 5 k-points): 12 s on 4 vCPUs (Intel Xeon).", "r²SCAN+rVV10+SOC single point with band energies (10 atoms, 24 k-points, bands at 11 k-points): 12 s on 16 vCPUs (Intel Xeon).", "Together these used 16 vCPU-minutes."]}}